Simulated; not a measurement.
{"formula": "Ba2InGaSe5", "space_group": "Cmc2_1", "property": "electric field gradients and quadrupole couplings", "method": {"name": "r²SCAN+rVV10", "program": "dft", "known_error": "In our tests on 74 crystals, 83 quadrupole couplings of various elements lay typically 10% from the measured ones, and within 25% four times in five, though small ones can be far off."}, "notes": ["The gradients are for atoms at rest. Vzz is the tensor's principal value of largest size. A coupling is the size of eQVzz/h, for the isotope's tabulated quadrupole moment Q (Stone, IAEA, INDC(NDS)-0833, 2021). A site's number counts its element's sites in the structure's order.", "Spin–orbit coupling is left out, which can move the gradients at and beside In. In our tests it moved some heavy elements' by next to nothing, and Bi's in Bi₂Se₃ by over half.", "The remaining notes are on the crystal's structure and ground state.", "The gap in r²SCAN+rVV10 is typically 20 to 30% too narrow, by our tests."], "caution": "Some of these results are doubtful; see the notes after them.", "values": {"sites": {"Ba1": {"Vzz_1e21_V_per_m2": -8.31, "asymmetry": 0.22, "isotope": "137Ba", "quadrupole_coupling_size_MHz": 47.4, "highest_NQR_line_MHz": 23.9}, "Ba2": {"Vzz_1e21_V_per_m2": 3.52, "asymmetry": 0.91, "isotope": "137Ba", "quadrupole_coupling_size_MHz": 20.1, "highest_NQR_line_MHz": 11.4}, "In": {"Vzz_1e21_V_per_m2": 3.53, "asymmetry": 0.11, "isotope": "115In", "quadrupole_coupling_size_MHz": 65.9, "highest_NQR_line_MHz": 11.0}, "Ga": {"Vzz_1e21_V_per_m2": -3.36, "asymmetry": 0.72, "Vzz_axis": "towards a neighbouring Se", "isotope": "69Ga", "quadrupole_coupling_size_MHz": 13.9, "highest_NQR_line_MHz": 7.52}, "Se1": {"Vzz_1e21_V_per_m2": 23.3, "asymmetry": 0.88}, "Se2": {"Vzz_1e21_V_per_m2": -18.6, "asymmetry": 0.81}, "Se3": {"Vzz_1e21_V_per_m2": -9.4, "asymmetry": 0.21}, "Se4": {"Vzz_1e21_V_per_m2": 21.9, "asymmetry": 0.31}, "Se5": {"Vzz_1e21_V_per_m2": 24.1, "asymmetry": 0.16}}}, "structure": {"cell": {"a": 4.103, "b": 19.415, "c": 12.878}, "sites": [["Ba", "4a", 0, 0.1162, 0], ["Ba", "4a", 0, 0.1232, 0.3791], ["In", "4a", 0, 0.2212, 0.6605], ["Ga", "4a", 0, 0.4377, 0.2424], ["Se", "4a", 0, 0.0463, 0.6372], ["Se", "4a", 0, 0.286, 0.0206], ["Se", "4a", 0, 0.3163, 0.3013], ["Se", "4a", 0, 0.3539, 0.6884], ["Se", "4a", 0, 0.4965, 0.4033]], "relaxed_in": "r²SCAN+rVV10", "starting_structure": "a calculated one from the Alexandria database"}, "ground_state": {"method": "r²SCAN+rVV10", "program": "dft", "energy_above_hull_meV_per_atom": 30, "magnetic_order": "none"}, "notes_on_the_results": {"notes": ["By Löwdin's projections, Ga's p orbital along the axis of Vzz holds 0.58 electrons, and the two across it 0.57 each on average. These counts move charge from anions to cations, so they compare only between sites with like neighbours, and to about 0.03 electron. In our tests an imbalance of under 0.2 electron followed the gradient poorly.", "Where the asymmetry is near 1, Vzz's sign and axis say little."]}, "run_times": {"this_property": ["r²SCAN+rVV10 single point with electric field gradients (18 atoms, 80 k-points): 22 s on 16 vCPUs (AMD EPYC).", "r²SCAN+rVV10 single point (18 atoms, 80 k-points): 31 s on 16 vCPUs (AMD EPYC).", "Together these used 14 vCPU-minutes."]}}